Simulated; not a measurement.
{"formula": "C14H17ClN2OS2", "space_group": "P-1", "property": "effective masses", "method": {"name": "r²SCAN+rVV10 without spin–orbit coupling or phonons, as the bare bands' conductivity masses, averaged over each edge's carriers at 300 K", "program": "The DFT code and BoltzTraP2 26.3.1"}, "notes": ["A carrier's mass is the harmonic mean over directions.", "The distance to the next band is the least at one k-point, among the states within 0.1 eV of the edge.", "A density-of-states mass gives the effective density of states at 300 K, and can lie under the conductivity mass where a band isn't parabolic.", "Values are capped at 50 mₑ. A heavier mass is only rough, and the interpolation's noise can make it far too light.", "Coordinates of k are in the reciprocal axes of the conventional cell.", "The remaining notes are on the crystal's structure and ground state.", "In a crystal of molecules, the gap in r²SCAN+rVV10 was typically 35 to 45% narrower than by G₀W₀ in our tests."], "structure": {"cell": {"a": 7.085, "b": 10.708, "c": 10.561, "alpha": 82.78, "beta": 71.8, "gamma": 71.61}, "sites": [["C", "2i", 0.0309, 0.1781, 0.4534], ["C", "2i", 0.0253, 0.6727, 0.5427], ["C", "2i", 0.1011, 0.6453, 0.0433], ["C", "2i", 0.0934, 0.5391, 0.1344], ["C", "2i", 0.125, 0.9136, 0.6769], ["C", "2i", 0.1545, 0.1731, 0.8118], ["C", "2i", 0.2415, 0.6239, 0.9157], ["C", "2i", 0.2271, 0.6199, 0.4332], ["C", "2i", 0.2227, 0.4137, 0.0968], ["C", "2i", 0.2809, 0.0301, 0.8285], ["C", "2i", 0.3343, 0.8144, 0.4583], ["C", "2i", 0.3709, 0.4993, 0.8785], ["C", "2i", 0.3594, 0.3945, 0.9694], ["C", "2i", 0.3995, 0.6649, 0.4532], ["H", "2i", -0.0142, 0.5553, 0.2333], ["H", "2i", 0.0251, 0.1639, 1.0117], ["H", "2i", 0.0425, 0.6292, 0.6396], ["H", "2i", 0.0528, 0.1354, 0.5491], ["H", "2i", 0.1028, 0.3517, 0.4749], ["H", "2i", 0.1711, 0.1369, 0.374], ["H", "2i", 0.2039, 0.9807, 0.9168], ["H", "2i", 0.2021, 0.6575, 0.3365], ["H", "2i", 0.2514, 0.7066, 0.8458], ["H", "2i", 0.2166, 0.3303, 0.1661], ["H", "2i", 0.2701, 0.5125, 0.4325], ["H", "2i", 0.3023, 0.8588, 0.365], ["H", "2i", 0.4296, 0.0306, 0.8396], ["H", "2i", 0.4312, 0.6229, 0.5472], ["H", "2i", 0.4557, 0.8492, 0.4711], ["H", "2i", 0.4823, 0.484, 0.7807], ["H", "2i", 0.455, 0.3661, 0.6266], ["O", "2i", 0.176, 0.2325, 0.7039], ["N", "2i", 0.0266, 0.2257, 0.9298], ["N", "2i", 0.1403, 0.8594, 0.5659], ["S", "2i", 0.0963, 0.0392, 0.1981], ["S", "2i", 0.3609, 0.934, 0.6838], ["Cl", "2i", 0.4759, 0.7621, 0.0772]], "relaxed_in": "r²SCAN+rVV10", "starting_structure": "a measured one from the Crystallography Open Database"}, "values": {"electron_mass_mₑ": 18, "electron_masses_by_direction_mₑ": {"at 8° from a": 9.7, "at 10° from the normal to the ab plane": 20, "at 4° from the normal to the ac plane": "over 50"}, "electron_density_of_states_mass_mₑ": 11, "effective_density_of_conduction_states_at_300_K_per_cm3": 9.6e+20, "conduction_bottom_at": "near k = (0.05, −0.12, 0.23)", "distance_to_the_next_conduction_band_eV": 0.0, "hole_mass_mₑ": 14, "hole_masses_by_direction_mₑ": {"along a": 5.0, "at 6° from [1−1−1]": "over 50", "at 7° from [01−1]": "over 50"}, "hole_density_of_states_mass_mₑ": 9.1, "effective_density_of_valence_states_at_300_K_per_cm3": 6.8e+20, "valence_top_at": "zone-boundary point k = (0.5, 0, 0.5)", "distance_to_the_next_valence_band_eV": 0.19}, "ground_state": {"method": "r²SCAN+rVV10", "program": "dft", "energy_above_hull_meV_per_atom": 186, "magnetic_order": "none"}, "notes_on_the_results": {"notes": ["Electrons, whose edge lies at a point near k = (0.05, −0.12, 0.23): 9.73 mₑ at 8° from a, 19.5 at 10° from the normal to the ab plane and 80 at 4° from the normal to the ac plane, with a harmonic mean of 18.0. Their density-of-states mass, with all bands and valleys, is 11.3 mₑ. At the edge's own wavevector, the next band lies 0.05 eV higher. Among the states within 0.1 eV of the edge, that vertical distance falls to zero.", "Holes, whose edge lies at the zone-boundary point k = (0.5, 0, 0.5): 5.03 mₑ along a, 85 at 6° from [1−1−1] and 360 at 7° from [01−1], with a harmonic mean of 14.1. Their density-of-states mass, with all bands and valleys, is 9.05 mₑ. At the edge's own wavevector, the next band lies 0.32 eV lower. Among the states within 0.1 eV of the edge, that vertical distance falls to about 0.19 eV.", "The remaining notes are on the crystal's structure and ground state.", "Its volume ends 6% smaller than in the measured structure from which it began. The calculation leaves out thermal and zero-point expansion."], "on_the_method": {"known_error": "We have no test on crystals of molecules or on bands as narrow as its electrons' and holes', whose masses depend strongly on the functional, and whose real carriers often hop as small polarons."}}, "run_times": {"this_property": ["r²SCAN+rVV10 single point with band energies, 5 runs (74 atoms, 18 k-points): from 7 s (bands at 1 k-point) to 1.9 min (bands at 320 k-points) on 16 vCPUs, summing to 4.2 min.", "BoltzTraP2, band interpolation and Boltzmann transport (74 atoms, 7 bands, 189 irreducible k-points): 3 s on 4 vCPUs (AMD EPYC).", "Together these used 67 vCPU-minutes."]}}